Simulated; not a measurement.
{"formula": "NiCuZn4", "space_group": "C2/m", "property": "optical response and colour of a metal", "method": {"name": "r²SCAN", "program": "dft", "known_error": "In our tests on 21 metals, its reflectance near 633 nm missed the measured one by 4 percentage points in the median, but by 19 to 28 in copper, TiN and AuAl₂, and in an earlier test by 38 in VN."}, "notes": ["The spectrum is that of independent particles, without local fields or spin–orbit coupling. The free electrons' damping isn't calculated, but taken as 0.1 eV. The transitions between bands are smeared by 0.1 eV, and their lifetimes, which would smooth peaks and dips, are left out.", "A reflectance is a flat surface's at normal incidence, and the colour is that of its mirror reflection in daylight. They and ε are means over polarisations. The film is free-standing and has that mean ε, and the sunlight is AM1.5G. The sphere is far smaller than the wavelength, and a value for a range is a mean over photon energy. The dip is the lowest clear local minimum from 390 to 750 nm, and its place is only rough.", "The lowest plasmon is taken as the first energy at which ε₁ rises through zero with an ε₂ under 2, or under 5 if that zero is sharp. The strongest peak of energy loss can lie far higher. Over 8 eV ε₁ often grazes zero, so the plasmon can be many eV wide, and another zero could have counted. Its energy hasn't been tested against measurement."], "caution": "The crystal's structure or ground state is in some doubt; see the notes after the results.", "values": {"unscreened_plasma_energy_of_free_electrons_eV": 7.28, "least_unscreened_plasma_energy_over_polarisations_eV": 6.57, "polarisation_of_plasmon_and_onset": "in the direction in which the crystal conducts best", "lowest_plasmon_eV": 13.08, "interband_onset_eV": null, "reflectance_percent": {"450 nm": 56, "550 nm": 49, "633 nm": 57, "650 nm": 60}, "permittivity_at_633_nm": {"ε1": -5.4, "ε2": 11}, "dip_in_reflectance": {"wavelength_nm": 560, "reflectance_percent": 48}, "interband_ε2": {"0.5 eV": 63, "0.75 eV": 51, "1 eV": 30, "1.25 eV": 15, "1.5 eV": 9.4, "2 eV": 10, "3 eV": 15, "5 eV": 7.0}, "plasmonic_quality_−ε1/ε2_at_633_nm": 0.49, "colour_CIELAB": {"L*": 77, "a*": 4, "b*": -4, "C*": 6}, "sunlight_absorbed_by_an_opaque_piece_percent": 29, "daylight_through_a_10_nm_film_percent": 30, "width_of_hyperbolic_range_eV": 0.0, "absorption_of_a_small_sphere_in_water_um2_per_um3": {"400 to 700 nm": 17, "700 to 1350 nm": 3.8}, "mean_interband_ε2_from_800_to_2500_nm": 32}, "structure": {"cell": {"a": 9.166, "b": 2.979, "c": 5.853, "beta": 108.69}, "sites": [["Ni", "2a", 0, 0, 0], ["Cu", "2c", 0, 0, 0.5], ["Zn", "4i", 0.3393, 0, 0.6763], ["Zn", "4i", 0.3422, 0, 0.1645]], "relaxed_in": "r²SCAN", "starting_structure": "a calculated one from the Alexandria database"}, "ground_state": {"method": "r²SCAN", "program": "dft", "energy_above_hull_meV_per_atom": 47, "magnetic_order": "none"}, "notes_on_the_results": {"notes": ["The free electrons' plasma energy is 7.28 eV (7.8 nearly perpendicular to the ab plane, 7.4 along b and 6.6 at 8° from a). The plasmon is given for light polarised in the direction in which the crystal conducts best. That polarisation's ε₁ first rises through zero at 2.07 eV, but with an ε₂ of 10 that is too damped to count as a plasmon. The lowest zero that is sharp, or has little loss, is the plasmon at 13.08 eV.", "Up to 8 eV, the mean ε₂ of the transitions between bands has a local peak of 17 at 2.5 eV. For light polarised in the direction in which the crystal conducts best, the ε₂ of the transitions between bands is already over 1 at 0.3 eV, the lowest energy that is looked at, so no onset is given. A clear window, in which it stays under 1 just above the plasmon, is looked for only where the plasmon lies under 5 eV.", "At 633 nm, by axis, ε is −9.9 + 9.3i nearly perpendicular to the bc plane, −3.4 + 9.0i at 7° from c and −2.8 + 14i along b. Depending on the polarisation, the reflectance runs from 50 to 69%, a contrast of 18 points by the unrounded values.", "Between 0.5 and 5 eV, a small sphere of it in water absorbs with its most prominent peak at 2.04 eV, where its cross-section for each volume is 19 μm² per μm³ and ε is −1.0 + 9.6i for the polarisation that absorbs most. By 5 eV that cross-section has risen further, to 70. The sphere's plasmon needs ε₁ near −3.5 and a small ε₂.", "From 2.08 eV to 2.46 eV, ε₁ is negative for one polarisation and positive for another. But to count as hyperbolic it has to be larger in size than ε₂ in both, and no such range is 0.05 eV wide. Within that stretch it comes nearest at 2.20 eV, where ε is −2.6 + 11i nearly perpendicular to the bc plane and 3.0 + 13i at 7° from c.", "The remaining notes are on the crystal's structure and ground state.", "The crystal's relaxation moved far from the starting structure."]}, "run_times": {"this_property": ["r²SCAN single point with independent-particle optics (6 atoms, 864 k-points, 74 bands, k·p interpolation between the k-points): 2.2 min on 4 vCPUs (AMD EPYC)."]}}